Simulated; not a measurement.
{"formula": "K2SrNpTe4", "space_group": "P2/m", "property": "relaxed structure and formation energy", "method": {"name": "r²SCAN+rVV10", "program": "dft", "known_error": "On compounds of Pa to Cm in our tests, with or without rVV10, it missed over 50 measured formation enthalpies by 0.07 to 0.08 eV per atom and 147 volumes by 2.2% on average."}, "notes": ["A learned potential took the relaxation's first steps, and DFT finished it. No distortion of lower symmetry was looked for, except any that an order of spins or orbitals brings, so the crystal may be unstable against one.", "The values with spin–orbit coupling rest on a further run, with no atom moved and the spins started along c. All the others leave it out. With Pa to Cm we haven't tested the coupling's effect on the formation energy against measurement, and it can differ much between functionals and between programs.", "The hull is built from a list of measured and predicted phases of these elements, in the same method. Most of those were relaxed by a learned potential and then loosely by DFT, which in a few left the potential's cell as it was.", "In our tests the cohesive energies of Th to Cm missed by up to 1 eV per atom.", "A label such as K1 counts that element's sites, in the structure's order.", "The formation energy is relative to bcc K, fcc Sr (ferromagnetic in r²SCAN+rVV10, unlike the real metal; the moments lower that metal by about 8 meV per Sr atom), α-Np and trigonal Te.", "Our list of phases has no other structure of this formula, so none was compared.", "A partly filled 5f shell has several states in r²SCAN, and a calculation can end in one that is up to 0.1 eV per atom above the lowest, with another gap and another ranking of the magnetic orders.", "The moments on neptunium are the spins alone, without the orbital moment, which opposes the spin and is usually as large or larger. The real moments on neptunium, and their order, may be quite different, or they may vanish.", "Neptunium has no stable isotope, so this crystal is radioactive.", "Its gap is called direct or indirect in the zone of the magnetic cell, which is twice as large as the crystal's primitive cell and folds its bands.", "r²SCAN+rVV10 can choose the wrong magnetic order, or give one to a crystal that really has none."], "caution": "Some of these results are doubtful; see the notes after them.", "values": {"formation_energy_eV_per_atom": -1.438, "energy_above_hull_meV_per_atom": 43, "cohesive_energy_eV_per_atom": 3.78, "band_gap_eV": 0.42, "gap_is_direct": false, "least_direct_gap_eV": 0.71, "density_g_per_cm3": 5.06, "volume_Å3_per_atom": 37.47, "magnetic_order": "antiferromagnetic", "kind_of_order_is_decided_in_this_method": true, "net_moment_μB_per_formula_unit": 0.0, "formation_energy_with_spin_orbit_eV_per_atom": -1.444, "band_gap_with_spin_orbit_eV": 0.5, "dimensions_of_bonding": 3, "is_polar": false, "nearest_neighbours_Å": {"Np–Te": 3.04, "Sr–Te": 3.28, "K–Te": 3.43}, "neighbours": {"K1": "6 Te (4 at 3.60 and 2 at 3.64 Å) [KTe₆ octahedron, angles 80 to 100°]", "K2": "6 Te (2 at 3.43 and 4 at 3.45 Å) [KTe₆ octahedron, angles 80 to 100°]", "Sr": "6 Te (2 at 3.28 and 4 at 3.29 Å) [SrTe₆ octahedron, angles 82 to 98°]", "Np": "6 Te (2 at 3.04 and 4 at 3.12 Å) [NpTe₆ octahedron, angles 85 to 95°]", "Te1": "1 Np at 3.04 Å, 2 Sr at 3.29 Å and 3 K (2 at 3.45 and 1 at 3.64 Å)", "Te2": "2 Np at 3.12 Å, 1 Sr at 3.28 Å and 3 K (1 at 3.43 and 2 at 3.60 Å)"}, "lowest_mixture_of_other_formulas": [{"formula": "K3SrNp2Te6", "space_group": "C2/m", "share_of_atoms": 0.75, "formation_energy_eV_per_atom": -1.466, "structure_is_from": "Alexandria"}, {"formula": "K2Te2", "space_group": "Pbam", "share_of_atoms": 0.125, "formation_energy_eV_per_atom": -1.014, "structure_is_by_analogy": true}, {"formula": "SrTe", "space_group": "Fm-3m", "share_of_atoms": 0.125, "formation_energy_eV_per_atom": -2.04, "structure_is_from": "the Materials Project"}], "energy_above_that_mixture_meV_per_atom": 43}, "structure": {"cell": {"a": 8.133, "b": 4.605, "c": 8.406, "beta": 107.77}, "sites": [["K", "1a", 0, 0, 0], ["K", "1e", 0.5, 0.5, 0], ["Sr", "1f", 0, 0.5, 0.5], ["Np", "1g", 0.5, 0, 0.5], ["Te", "2m", 0.2617, 0, 0.7174], ["Te", "2n", 0.2785, 0.5, 0.288]], "relaxed_in": "r²SCAN+rVV10", "before_relaxation": {"source": "a calculated one from the Alexandria database", "space_group": "P2/m", "cell": {"a": 8.117, "b": 4.671, "c": 8.606, "beta": 108}, "sites": [["K", "1a", 0, 0, 0], ["K", "1e", 0.5, 0.5, 0], ["Sr", "1f", 0, 0.5, 0.5], ["Np", "1g", 0.5, 0, 0.5], ["Te", "2m", 0.2625, 0, 0.7148], ["Te", "2n", 0.2834, 0.5, 0.2924]]}}, "notes_on_the_results": {"notes": ["Through its 6 Te, Sr shares edges with 2 Sr and 4 Np. Through its 6 Te, Np shares edges with 4 Sr and 2 Np. That count leaves out K.", "Spin–orbit coupling changes the gap by at most a third, and on average narrows the direct gaps by under a third of the least one, so the bands are taken not to be inverted by it.", "In r²SCAN+rVV10, a gap as narrow as this crystal's is often half the real one, or less."]}, "run_times": {"relaxation_and_ground_state": ["The learned potential PET-OMat, first guess at the structure, which DFT may not use (8 atoms): 8 s on 4 vCPUs (Intel Xeon).", "r²SCAN+rVV10 single point, 4 runs (8 atoms, spin-polarised): from 78 s (32 k-points) to 1.9 min (72 k-points, light settings) on 4 vCPUs (Intel Xeon), summing to 6.5 min.", "r²SCAN+rVV10 single point, 12 runs (spin-polarised): from 21 s (8 atoms, 80 k-points, light settings) to 1.9 min (32 atoms, 20 k-points, light settings) on 16 vCPUs (Intel Xeon), summing to 8.8 min.", "r²SCAN+rVV10 relaxation, 4 runs (spin-polarised): from 1.8 min (8 atoms, 120 k-points, 2 steps) to 5.6 min (16 atoms, 70 k-points, 2 steps) on 16 vCPUs (Intel Xeon), summing to 12 min.", "r²SCAN+rVV10 single point with band energies, 3 runs (16 atoms, spin-polarised): from 82 s (24 k-points, bands at 13 k-points) to 4.0 min (70 k-points, bands at 99 k-points) on 16 vCPUs (Intel Xeon), summing to 9.0 min.", "r²SCAN+rVV10+SOC single point with band energies, 2 runs (16 atoms, 24 k-points): 5.7 min (bands at 13 k-points) and 53 min (with a search for the band edges over many further k-points) on 16 vCPUs (Intel Xeon).", "Together these used 24 vCPU-hours."]}}